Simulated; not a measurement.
{"step": "CH3I* → CH3* + I*", "face": "Rh(111)", "about": "Part of a network of reactions for the thermal atomic layer deposition of Rh on itself. The slab was cut from the crystal at rev-vdW-DF2's lattice (a = 3.811 Å), and is 6.6 Å thick, with its lowest 50% of atoms held. In rev-vdW-DF2's tests of this slab with Cl, CO and an adatom, a finer k-mesh than the energies' moved an energy of adsorption by up to 0.01 eV (0.6%), a wider cell (where the site was the same) by 0.04 eV (2.1%), and more held layers by 0.06 eV (3.0%), where the percentages are of those energies' mean size. The clean slab has no moment in rev-vdW-DF2, but r²SCAN+rVV10 has a magnetic state that is 3 meV an atom lower, which isn't used.", "method": "Plane-wave PAW DFT in our DFT code. rev-vdW-DF2 made the structures and vibrations, from starts that learned potentials proposed, and r²SCAN+rVV10, optB88-vdW and RPBE are single points on those structures. optB88-vdW is close kin to rev-vdW-DF2, so their agreement shows little, and RPBE has no dispersion, so it binds large fragments too weakly. A star marks what is adsorbed. Each fragment is alone in its cell on a clean face, where a film that grows is crowded and rough. Energies are electronic, with no zero-point energy unless they say so. The slab is Rh64, with its lowest 32 atoms held, in a cell of 1.01 nm² by 25 Å, with a dipole correction. Its k-mesh is 2×2 shifted for structures and 3×3 shifted for energies, which are extrapolated from a Gaussian smearing of 0.2 eV. Each energy had a search for lower electronic states. rev-vdW-DF2's also tested for a magnet, and the other methods have spin only where it found one. Wavenumbers are with the slab held still, so by the reduced mass the stretch of a bond to one of its atoms is too low, by up to about half where that atom is much the lighter. Reactants and products are each at their lowest found, and apart, from runs that aren't among those timed here. Free molecules and solids were relaxed in rev-vdW-DF2 too, in cells and meshes of their own, and each method has one cutoff for them and the slab. Atoms count as bonded within 1.22 times the sum of their covalent radii plus 0.1 Å, and hollows of different stacking aren't told apart.", "search": "The learned potential PET-MAD began 18 scans and 40 guesses with the bonds half made, and refined the lowest, which it also tried at 24 other places. Another learned potential climbed from 32 copies of the lowest tops. DFT tried 2 of the lowest paths, and a lower one may exist. Moves between sites and conformers are taken to be faster than the step. One calculator jumped between all these structures, which is the likely cause of any warning on its trajectory's energy.", "known_errors": ["Against 15 barriers of small molecules on Ru, Rh, Ir and NiAl, derived from measurements (three are those of functionals that match molecular beams, one of them RPBE), the mean absolute error was 0.41 eV (46% of the mean size) in rev-vdW-DF2, 0.50 (55%) in r²SCAN+rVV10, 0.35 (39%) in optB88-vdW and 0.16 (18%) in RPBE. On average rev-vdW-DF2 put the 7 from the gas 0.56 eV (77%) too low, the 5 splittings on the surface 0.29 eV (31%) too low and the 3 recombinations 0.28 eV (22%) too high. In rev-vdW-DF2, 29 differences between them of over 0.2 eV (0.87 on average) were 58% off, and 86% had the right sign. So rev-vdW-DF2 missed our pass mark (0.2 eV and 25%, with differences under 50% off and 85% right in sign). RPBE met it. Trends between faces are barely tested. No measured case had a halogen, a precursor or a large ligand, or was on Mo or a silicide.", "A random 162 steps were searched again on PET-MAD alone, about three times as hard and from another seed. In rev-vdW-DF2 its top was over 0.1 eV lower (about 14% of a typical barrier) in 24, and that much higher in 11. Only 10 of the lower ones were converged saddles that lead to the products, and those were at most 0.5 eV lower.", "As a test of the program alone, VASP made r²SCAN+rVV10 single points on the same structures for 1099 steps of smaller fragments without spin. Its barriers differed from our DFT code's by a mean 0.004 eV (0.6% of their mean size), and by at most 0.03."], "outcome": "The top is a saddle that was converged on DFT's forces, with a negative curvature along its mode. DFT relaxations from its two sides gave the structures before and after it. Those could stop at 0.05 eV/Å, so either may be a shelf and no true minimum.", "top_above_the_reactants_eV": {"rev-vdW-DF2": 0.4, "r²SCAN+rVV10": 0.38, "optB88-vdW": 0.43, "RPBE": 0.56, "range": "0.18 eV, 41% of their mean size (0.05 eV without RPBE)"}, "top_above_the_free_molecule_eV": {"rev-vdW-DF2": -0.8, "r²SCAN+rVV10": -1.02, "optB88-vdW": -0.74, "RPBE": 0.24, "range": "1.26 eV, 180% of their mean size (0.28 eV without RPBE)", "signs": "differ, but only by RPBE's"}, "reaction_energy_eV": {"rev-vdW-DF2": -1.4, "r²SCAN+rVV10": -1.64, "optB88-vdW": -1.28, "RPBE": -1.06, "range": "0.58 eV, 43% of their mean size (0.36 eV without RPBE)", "signs": "agree"}, "rates": {"about": "By transition-state theory, at kT/h over the highest in free energy of the top and the two sides, with no tunnelling, diffusion or count of equivalent paths. Where two fragments meet, a constant is per site, and is to be multiplied by both coverages. The adsorbate's atoms vibrate harmonically on a rigid slab, with imaginary modes and those under 50 cm⁻¹ raised to that, which understates the entropy of what is loosely bound.", "°C": [200, 300, 400], "forward": {"rev-vdW-DF2_zero_point_change_to_the_top_eV": -0.07, "rev-vdW-DF2_prefactor_over_the_top_at_300_°C_per_s": "1.6e+12", "log10_rate_constant_per_s": {"rev-vdW-DF2": [8.7, 9.3, 9.8], "r²SCAN+rVV10": [8.9, 9.5, 9.9], "optB88-vdW": [8.4, 9.1, 9.5], "RPBE": [6.9, 7.9, 8.5], "range": [2.0, 1.6, 1.4], "range_without_RPBE": [0.5, 0.4, 0.4]}}, "backward": {"rev-vdW-DF2_zero_point_change_to_the_top_eV": 0.01, "rev-vdW-DF2_prefactor_over_the_top_at_300_°C_per_s": "2.6e+13", "log10_rate_constant_per_s": {"rev-vdW-DF2": [-5.9, -2.5, -0.1], "r²SCAN+rVV10": [-8.3, -4.4, -1.8], "optB88-vdW": [-5.0, -1.7, 0.6], "RPBE": [-4.0, -1.0, 1.2], "range": [4.3, 3.4, 3.0], "range_without_RPBE": [3.3, 2.7, 2.4]}}, "from_the_gas": {"about": "Of an ideal gas that is trapped at every collision, and then either leaves or takes this step, on 15 sites a nm².", "collisions_per_site_and_s_at_10_Pa": [6800.0, 6200.0, 5700.0], "log10_chance_per_collision": {"rev-vdW-DF2": [0.0, 0.0, 0.0], "r²SCAN+rVV10": [0.0, 0.0, 0.0], "optB88-vdW": [0.0, 0.0, 0.0], "RPBE": [-5.3, -4.8, -4.4], "range": [5.3, 4.8, 4.4], "range_without_RPBE": [0.0, 0.0, 0.0]}}}, "in_rev-vdW-DF2": {"apart": {"CH3I*": "I to 3 Rh", "CH3*": "C to 3 Rh", "I*": "I to 3 Rh"}, "along_the_path": {"before": {"eV_against_the_top_on_the_structures_mesh": -0.4, "parting_C1–I5_Å": 2.23, "bonded": "I to 3 Rh"}, "top": {"eV_against_the_top_on_the_structures_mesh": 0.0, "parting_C1–I5_Å": 2.51, "bonded": "H to 1 Rh; I to 3 Rh"}, "after": {"eV_against_the_top_on_the_structures_mesh": -1.61, "parting_C1–I5_Å": 3.66, "bonded": "C to 1 Rh; I to 3 Rh"}}, "at_the_top": {"bonds_to_the_slab_Å": {"H2–Rh(s)": [1.98], "I5–Rh(s)": [2.58, 2.58, 2.86]}, "own_bonds_Å": {"C1–H2": 1.13, "C1–H3": 1.09, "C1–H4": 1.09, "C1–I5": 2.51}, "bader_charge_e": 0.12, "bader_charges_e": {"C1": -0.21, "H2": 0.03, "H3": 0.05, "H4": 0.05, "I5": 0.2}, "work_function_eV": {"clean": 5.43, "with_it": 4.65}, "d_band_centre_of_the_bonded_atoms_when_clean_eV": -1.77, "largest_move_of_a_slab_atom_Å": 0.1, "wavenumbers_cm-1": "296i 49 81 88 138 144 181 595 644 1083 1268 1361 2582 3017 3123", "structure_Å": "C1 0.00 0.00 2.70; H2 0.81 0.34 1.99; H3 0.42 -0.76 3.36; H4 -0.47 0.86 3.19; I5 -2.10 -1.26 2.15; Rh(s) 0.26 0.11 0.10; Rh(s) -1.06 -2.28 0.02; Rh(s) -2.47 0.15 0.02; Rh(s) -3.81 -2.24 0.07"}}, "notes": ["No barrier was sought between the gas and its adsorbed state."], "run_times": ["a search for a fragment's poses with the learned potential PET-MAD (69 atoms): 133 s on 16 vCPUs (AMD EPYC).", "a search for a step's saddles with the learned potential PET-MAD (69 atoms): 1,090 s on 16 vCPUs (AMD EPYC).", "rev-vdW-DF2 search for a saddle and its ends in our DFT code, with the learned potential PET-MAD choosing the steps (69 atoms): 618 s on 16 vCPUs (AMD EPYC).", "rev-vdW-DF2 relaxation of a slab in our DFT code (64 atoms): 27 s on 16 vCPUs (AMD EPYC).", "rev-vdW-DF2 single point on a slab in our DFT code, with a search for lower electronic states, 3 runs (64 to 69 atoms): 18 to 375 s each on 16 vCPUs (AMD EPYC).", "r²SCAN+rVV10 single point on a slab in our DFT code, with a search for lower electronic states, 2 runs (64 to 69 atoms): 101 to 171 s each on 16 vCPUs (AMD EPYC).", "optB88-vdW single point on a slab in our DFT code, with a search for lower electronic states, 2 runs (64 to 69 atoms): 40 to 59 s each on 16 vCPUs (AMD EPYC).", "RPBE single point on a slab in our DFT code, with a search for lower electronic states, 2 runs (64 to 69 atoms): 29 to 62 s each on 16 vCPUs (AMD EPYC).", "searches for saddles and their ends with a learned potential, and not DFT (69 atoms): 29 s on one shared H100.", "rev-vdW-DF2 force constants of an adsorbate by finite differences in our DFT code (69 atoms): 508 s on 16 vCPUs (AMD EPYC)."]}